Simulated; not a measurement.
{"formula": "Ca10O(PO4)6", "space_group": "P-6", "property": "lattice thermal conductivity", "of": {"temperature_K": 300}, "method": {"name": "harmonic phonons by finite displacements in r²SCAN", "program": "Our DFT code for the forces and phonopy 4.13 for the interpolation, with our own scripts for the force constants and sums", "known_error": "In our tests of r²SCAN, 11 of 136 crystals with a measured structure had an imaginary mode, and in 7 crystals whose lowest mode was at 20i to 73i cm⁻¹, VASP's lay within 9 cm⁻¹ of it."}, "notes": ["The remaining notes are on the crystal's structure and ground state.", "The gap in r²SCAN is typically 20 to 30% too narrow, by our tests."], "caution": "Some of these results are doubtful; see the notes after them.", "values": {"conductivity_W_per_m_K": null}, "structure": {"cell": {"a": 9.463, "c": 6.844}, "sites": [["Ca", "2g", 0, 0, 0.2443], ["Ca", "2h", "1/3", "2/3", 0.247], ["Ca", "3j", 0.4413, 0.103, 0], ["Ca", "3k", 0.3953, 0.3407, 0.5], ["P", "3j", 0.0794, 0.7143, 0], ["P", "3k", 0.0226, 0.3029, 0.5], ["O", "1e", "2/3", "1/3", 0], ["O", "3j", 0.0099, 0.83, 0], ["O", "3j", 0.1918, 0.4595, 0], ["O", "3k", 0.0906, 0.8836, 0.5], ["O", "3k", 0.1459, 0.4875, 0.5], ["O", "6l", 0.0242, 0.6049, 0.1831], ["O", "6l", 0.3405, 0.0911, 0.3213]], "relaxed_in": "r²SCAN", "starting_structure": "a calculated one from the Materials Project"}, "ground_state": {"method": "r²SCAN", "program": "our DFT code", "energy_above_hull_meV_per_atom": 3, "magnetic_order": "none"}, "notes_on_the_results": {"notes": ["No conductivity was calculated, since the Boltzmann equation needs every phonon to be real.", "There are imaginary modes at 2 of the 4 wavevectors that were calculated. The lowest calculated mode is 61i cm⁻¹ at Γ. It has 73% of its kinetic energy on O and 24% on Ca. O moves furthest. So the crystal would distort at 0 K, unless zero-point motion prevents it. Heat can make such a structure stable, which harmonic phonons can't show."]}, "run_times": {"this_property": ["Our DFT code, r²SCAN single point (41 atoms, 48 k-points): 57 s on 4 vCPUs (AMD EPYC).", "Our DFT code, r²SCAN single point, 207 runs: from 15 s (41 atoms, 48 k-points) to 79 s (82 atoms, 24 k-points) on 16 vCPUs (AMD EPYC), summing to 2.9 h.", "Our DFT code, r²SCAN DFPT permittivity and Born charges with their ground state (41 atoms, 36 k-points, further k-points of its own for the field's response): 48 s on 16 vCPUs (AMD EPYC).", "phonopy, phonon spectrum and thermal properties from given force constants (41 atoms): 12 s on 4 vCPUs (AMD EPYC).", "phonopy, phonon density of states from given force constants (41 atoms): 4 s on 4 vCPUs (AMD EPYC).", "Together these used 47 vCPU-hours."]}}